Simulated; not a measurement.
{"formula": "Y2Ir5GeB2", "space_group": "P4/mbm", "property": "relaxed structure and formation energy", "method": {"name": "r²SCAN", "program": "our DFT code", "known_error": "On alloys and other crystals with few anions or none in our tests, it missed measured formation enthalpies by 0.05 eV per atom and volumes by 1.5% on average. Its competing phases and elements may have used any of our builds. Put on one zero, their energies agreed within 0.13 meV per atom in nine of ten, but about one magnetic run in fifty ended in another state."}, "notes": ["A learned potential took the relaxation's first steps, and DFT finished it. No distortion of lower symmetry was looked for, except any that an order of spins or orbitals brings, so the crystal may be unstable against one.", "The values with spin–orbit coupling rest on a further run, with no atom moved. All the others leave it out. In our tests on six compounds, our DFT code and VASP differed by 0.01 eV per atom on average in the coupling's effect on the formation energy.", "The hull is built from a list of measured and predicted phases of these elements, in the same method. Most of those were relaxed by a learned potential and then loosely by DFT, which in a few left the potential's cell as it was.", "In our tests the cohesive energies of 22 transition metals missed by 0.4 eV per atom on average, and a compound carries its elements' errors in proportion.", "The states at the Fermi level are averaged over about 0.1 eV.", "A label such as Ir1 counts that element's sites, in the structure's order.", "Our list of phases has no other structure of this formula, so none was compared."], "structure": {"cell": {"a": 9.42, "c": 3.242}, "sites": [["Y", "4g", 0.1766, 0.6766, 0], ["Ir", "2c", 0, 0.5, 0.5], ["Ir", "8j", 0.069, 0.2185, 0.5], ["Ge", "2a", 0, 0, 0], ["B", "4g", 0.3784, 0.8784, 0]], "relaxed_in": "r²SCAN", "before_relaxation": {"source": "a calculated one from the Alexandria database", "space_group": "P4/mbm", "cell": {"a": 9.495, "c": 3.262}, "sites": [["Y", "4g", 0.1767, 0.6767, 0], ["Ir", "2c", 0, 0.5, 0.5], ["Ir", "8j", 0.0688, 0.219, 0.5], ["Ge", "2a", 0, 0, 0], ["B", "4g", 0.378, 0.878, 0]]}}, "values": {"formation_energy_eV_per_atom": -0.741, "energy_above_hull_meV_per_atom": 78, "cohesive_energy_eV_per_atom": 6.75, "band_gap_eV": 0.0, "states_at_fermi_level_per_eV_per_atom": 0.24, "unenhanced_sommerfeld_coefficient_mJ_per_K2_per_mol_of_atoms": 0.56, "density_g_per_cm3": 14.24, "volume_Å3_per_atom": 14.38, "magnetic_order": "none", "formation_energy_with_spin_orbit_eV_per_atom": -0.715, "band_gap_with_spin_orbit_eV": 0.0, "states_at_fermi_level_with_spin_orbit_per_eV_per_atom": 0.23, "dimensions_of_bonding": 3, "is_polar": false, "nearest_neighbours_Å": {"Ir–B": 2.27, "Y–B": 2.69, "Ir–Ge": 2.7}, "neighbours": {"Y": "3 B (1 at 2.69 and 2 at 2.86 Å), 10 Ir (2 at 2.86, 4 at 2.92 and 4 at 2.99 Å) and 2 Y at 3.24 Å", "Ir1": "4 B at 2.29 Å, 4 Ir at 2.73 Å and 4 Y at 2.86 Å", "Ir2": "2 B at 2.27 Å (91° apart), 2 Ge at 2.70 Å, 4 Ir (1 at 2.73, 1 at 2.83 and 2 at 3.05 Å) and 4 Y (2 at 2.92 and 2 at 2.99 Å)", "Ge": "8 Ir at 2.70 Å [cube]", "B": "6 Ir (4 at 2.27 and 2 at 2.29 Å) and 3 Y (1 at 2.69 and 2 at 2.86 Å)"}, "shortest_distances_of_other_pairs_Å": {"Ge–Ge": 3.24, "Y–Ge": 3.47}, "lowest_mixture_of_other_formulas": [{"formula": "Y2Ir5B2", "space_group": "R-3m", "share_of_atoms": 0.405, "formation_energy_eV_per_atom": -0.815, "structure_is_by_analogy": true}, {"formula": "Y4Ir7Ge6", "space_group": "Im-3m", "share_of_atoms": 0.283, "formation_energy_eV_per_atom": -0.942, "structure_is_by_analogy": true}, {"formula": "Y2Ir9B6", "space_group": "P6/mmm", "share_of_atoms": 0.198, "formation_energy_eV_per_atom": -0.657, "structure_is_from": "OQMD"}, {"formula": "Y3Ir8B6", "space_group": "Fmmm", "share_of_atoms": 0.113, "formation_energy_eV_per_atom": -0.811, "structure_is_by_analogy": true}], "energy_above_that_mixture_meV_per_atom": 78}, "notes_on_the_results": {"notes": ["The formation energy is relative to hcp Y (ferromagnetic in r²SCAN, unlike the real metal; the moments lower that metal by about 40 meV per Y atom), fcc Ir, diamond Ge and α-rhombohedral B.", "No lower state came from starting with parallel spins.", "Its electrons could fill whole bands, but these overlap the next by at least 1.51 eV."]}, "run_times": {"relaxation_and_ground_state": ["The learned potential PET-MAD, first guess at the structure, which DFT may not use (20 atoms): 10 s on 4 vCPUs (AMD EPYC).", "Our DFT code, r²SCAN single point, 4 runs (20 atoms): from 24 s (108 k-points, light settings) to 43 s (108 k-points, spin-polarised, light settings) on 4 vCPUs (Intel Xeon), summing to 2.2 min.", "Our DFT code, r²SCAN single point (20 atoms, 324 k-points): 15 s on 16 vCPUs (Intel Xeon).", "Our DFT code, r²SCAN relaxation (20 atoms, 126 k-points, 6 steps): 22 s on 16 vCPUs (Intel Xeon).", "Our DFT code, r²SCAN single point with band energies (20 atoms, 144 k-points, bands at 108 k-points): 31 s on 16 vCPUs (Intel Xeon).", "Our DFT code, r²SCAN single point with density of states (20 atoms, 81 k-points, 648-point k-mesh for the density of states): 21 s on 16 vCPUs (Intel Xeon).", "Our DFT code, r²SCAN+SOC single point with density of states (20 atoms, 81 k-points, 648-point k-mesh for the density of states): 83 s on 16 vCPUs (Intel Xeon).", "Together these used 55 vCPU-minutes."]}}